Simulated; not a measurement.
{"formula": "CrNi4Zn3", "space_group": "P4/mmm", "property": "Bader charges", "method": {"name": "r²SCAN, with Bader's analysis of the density", "program": "our DFT code", "known_error": "In our tests on over 100 crystals, our DFT code's and VASP's mean charges of an element differed by 0.01 e in the median, and by about 0.3 e at most, in perchlorates, where our DFT code's match a calculation with all the electrons."}, "notes": ["Sites are numbered by element in the order of the structure's list, and are given only where an element's atoms differ by 0.05 e or more.", "A Bader charge is not an oxidation state: in a salt it's usually smaller, and in an alloy it also counts how the atoms share the space.", "Our own script averages the atoms' charges, and gives any maximum of the density on a bond between two like atoms of a non-metal or metalloid to those atoms.", "Electrons between the atoms, as in an electride, count as an atom's unless the density has a maximum there.", "The remaining notes are on the crystal's structure and ground state.", "r²SCAN puts the magnetic metals Cr, Fe and Co too low in energy beside many of their compounds, so one that has been made can seem unstable, most of all where that element is among its competing phases.", "r²SCAN can give a metal moments that are too large, or that the real one lacks, and can choose the wrong order."], "values": {"mean_charges_e": {"Cr": 0.67, "Ni": -0.33, "Zn": 0.21}, "charges_of_unlike_sites_e": {"Ni1": -0.43, "Ni2": -0.23}, "mean_basin_volumes_Å3": {"Cr": 10.7, "Ni": 12.2, "Zn": 11.1}}, "structure": {"cell": {"a": 2.623, "c": 13.508}, "sites": [["Cr", "1a", 0, 0, 0], ["Ni", "2h", 0.5, 0.5, 0.129], ["Ni", "2h", 0.5, 0.5, 0.3762], ["Zn", "1b", 0, 0, 0.5], ["Zn", "2g", 0, 0, 0.2534]], "relaxed_in": "r²SCAN", "starting_structure": "a calculated one from the Alexandria database"}, "ground_state": {"method": "r²SCAN", "program": "our DFT code", "energy_above_hull_meV_per_atom": 13, "magnetic_order": "antiferromagnetic"}, "run_times": {"this_property": ["Our DFT code, r²SCAN single point with Bader charges (16 atoms, 484 k-points, spin-polarised): 34 s on 16 vCPUs (Intel Xeon)."]}}